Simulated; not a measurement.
{"formula": "La5RuIn2", "space_group": "Pbam", "property": "electric field gradients and quadrupole couplings", "method": {"name": "r²SCAN", "program": "dft", "known_error": "In our tests on 74 crystals, 83 quadrupole couplings of various elements lay typically 10% from the measured ones, and within 25% four times in five, though small ones can be far off."}, "notes": ["The gradients are for atoms at rest. Vzz is the tensor's principal value of largest size. A coupling is the size of eQVzz/h, for the isotope's tabulated quadrupole moment Q (Stone, IAEA, INDC(NDS)-0833, 2021). A site's number counts its element's sites in the structure's order.", "Spin–orbit coupling is left out, which can move the gradients at and beside In. In our tests it moved some heavy elements' by next to nothing, and Bi's in Bi₂Se₃ by over half.", "At La1, La2, La3 and Ru, a coarser mesh of k-points may change the gradient by up to a quarter, or by 0.04 × 10²¹ V/m² where it is small."], "caution": "Some of these results are doubtful; see the notes after them.", "values": {"sites": {"La1": {"Vzz_1e21_V_per_m2": 19.2, "asymmetry": 0.01, "isotope": "139La", "quadrupole_coupling_size_MHz": 95.5, "highest_NQR_line_MHz": 20.5}, "La2": {"Vzz_1e21_V_per_m2": 15.7, "asymmetry": 0.19, "isotope": "139La", "quadrupole_coupling_size_MHz": 78.4, "highest_NQR_line_MHz": 16.7}, "La3": {"Vzz_1e21_V_per_m2": 5.88, "asymmetry": 0.96, "isotope": "139La", "quadrupole_coupling_size_MHz": 29.3, "highest_NQR_line_MHz": 5.66}, "Ru": {"Vzz_1e21_V_per_m2": 14.2, "asymmetry": 0.68, "isotope": "101Ru", "quadrupole_coupling_size_MHz": 158, "highest_NQR_line_MHz": 44.2}, "In": {"Vzz_1e21_V_per_m2": -5.2, "asymmetry": 0.68, "Vzz_axis": "along c", "isotope": "115In", "quadrupole_coupling_size_MHz": 97.0, "highest_NQR_line_MHz": 15.6}}}, "structure": {"cell": {"a": 8.254, "b": 12.639, "c": 4.919}, "sites": [["La", "2a", 0, 0, 0], ["La", "4g", 0.1324, 0.3044, 0], ["La", "4h", 0.185, 0.5698, 0.5], ["Ru", "2c", 0, 0.5, 0], ["In", "4h", 0.0764, 0.8315, 0.5]], "relaxed_in": "r²SCAN", "starting_structure": "a calculated one from the Alexandria database"}, "ground_state": {"method": "r²SCAN", "program": "dft", "energy_above_hull_meV_per_atom": 22, "magnetic_order": "none"}, "notes_on_the_results": {"notes": ["By Löwdin's projections, In's p orbital along the axis of Vzz holds 0.86 electrons, and the two across it 0.80 each on average. These counts move charge from anions to cations, so they compare only between sites with like neighbours, and to about 0.03 electron. In our tests an imbalance of under 0.2 electron followed the gradient poorly.", "Where the asymmetry is near 1, Vzz's sign and axis say little."]}, "run_times": {"this_property": ["r²SCAN single point with electric field gradients, 2 runs (16 atoms): 20 s (180 k-points) and 32 s (360 k-points) on 16 vCPUs (AMD EPYC).", "r²SCAN single point (16 atoms, 180 k-points): 29 s on 16 vCPUs (AMD EPYC).", "Together these used 22 vCPU-minutes."]}}